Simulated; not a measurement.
{"formula": "BaSi4O9", "space_group": "P-6c2", "property": "point defect", "of": {"defect": "interstitial Ba"}, "method": {"name": "r²SCAN supercell at one k-point, searched from several starting structures in PBEsol, relaxed in VASP, given its energies by single points in our DFT code, corrected for its size, and set against HSE06's band edges, with VASP's changes of energy in a larger supercell of 224 atoms", "program": "VASP 6.6.1 for the supercells' structures, with our DFT code for their energies, our DFT code for the band edges and the permittivity, and pydefect 0.10.1 for the correction", "known_error": "This sort of defect wasn't checked systematically, but donors' levels deeper than 0.1 eV were 0.4 eV from measured ones on average, and anion vacancies' 0.6 eV; formation energies were 0.5 eV off for Schottky and Frenkel pairs, nearly all in halides, and a like calculation of neutral oxygen vacancies was 0.8 eV off; those tests had no larger supercell. All those tests but the oxygen vacancies' had VASP's energies for the supercells, and not our DFT code's. The cells weren't relaxed again in our DFT code, which would usually change the energies only slightly. A capture's relaxation and emission peak are more sensitive to that."}, "notes": ["Charges from +2 to 0 were calculated, in a supercell of 84 atoms whose images lie 11.3 Å apart. There, at one mean-value k-point, away from Γ, VASP relaxed nine defect structures with PBEsol, and then, with r²SCAN, the best at each charge that the defect held. A relaxation stops, often at its first step in the second functional, once it is predicted to gain under 4 meV more in the first or 8 meV in the second, and that gain is counted. One that runs out of steps may have up to 50 meV left. The size correction (after Kumagai and Oba) uses a static permittivity of 7.6 to 8.3 by axis.", "The remaining notes are on the crystal's structure and ground state.", "The gap in r²SCAN is typically 20 to 30% too narrow, by our tests."], "caution": "Some of these results are doubtful; see the notes after them.", "values": {"host_band_gap_eV": 6.19, "stable_charges": [2, 1, 0], "further_charges_may_be_stable": true, "transition_levels": [{"charges": "+2/+1", "above_valence_band_eV": 5.45, "below_conduction_band_eV": 0.73, "kind": "electron localised at the defect"}, {"charges": "+1/0", "above_valence_band_eV": null, "below_conduction_band_eV": null}], "formation_energy_with_fermi_level_at_valence_band_top_eV": {"+2": -4.81, "+1": 0.64, "0": null}, "formation_energy_with_fermi_level_in_mid_gap_eV": 1.38, "growth_for_these_energies": {"favours_the_defect": "most", "chemical_potentials_from_elements_at_0_K_eV": {"Ba": -2.74}, "in_equilibrium_with": ["the phases into which the crystal would decompose, in its place", "elemental Si", "solid BaSi₂O₅ from the Materials Project"]}, "opposite_growth": {"chemical_potentials_from_elements_at_0_K_eV": {"Ba": -6.17}, "in_equilibrium_with": ["the phases into which the crystal would decompose, in its place", "O₂ gas at 1000 K and 1 bar", "solid SiO₂ from the Materials Project"], "adds_to_formation_energy_eV": 3.43}, "unpaired_electrons": {"+2": 0, "+1": 1}}, "structure": {"cell": {"a": 6.511, "c": 9.376}, "sites": [["Ba", "2a", 0, 0, 0], ["Si", "2c", "1/3", "2/3", 0], ["Si", "6k", 0.4544, 0.0328, 0.25], ["O", "6k", 0.4024, 0.2567, 0.25], ["O", "12l", 0.1102, 0.4395, 0.107]], "relaxed_in": "r²SCAN", "starting_structure": "a calculated one from the Materials Project"}, "ground_state": {"method": "r²SCAN", "program": "our DFT code", "energy_above_hull_meV_per_atom": 9, "magnetic_order": "none"}, "notes_on_the_results": {"notes": ["Aligned by the mean electrostatic potential, HSE06's valence-band top lies 0.87 eV below r²SCAN's, and its conduction-band bottom 0.32 eV above r²SCAN's, whose gap is 5.00 eV with the supercell's settings. Unless it is said below, a deep level stays put while those edges move, so its depth changes by that edge's shift.", "The formation energies and levels are from single points in our DFT code with r²SCAN, at the same k-point, on the structures that VASP relaxed: the perfect cell's and the defect's at charges of +2, +1 and 0, and also as the trapped electron distorts it. The elements' energies are our DFT code's too, as the chemical potentials are. The structures, the spins, the orbitals that decide which states count, the band masses, the changes in the larger supercell and the relaxation that follows a capture are VASP's. So are r²SCAN's own gap and band edges above, and the energy by which the perfect crystal traps a carrier, which therefore compares only roughly with the energies here.", "With r²SCAN, VASP also relaxed the states that are stable or nearly so in a larger supercell, of 224 atoms whose images lie 14.7 Å apart, and corrected them likewise. That changed their energies by −0.43 eV at +2, −0.23 eV at +1 with the electron trapped and −0.23 eV at +1 with the electron trapped in another way. The results include those changes, while the structures, the relaxation that follows a capture and any other state's energy are the first cell's. Counting from the valence-band top, the first cell alone gave (+2/+1) at 5.25 eV; (+1/0) not settled. A still larger cell might move (+2/+1) and the formation energy by up to as much again, either way.", "At the level (+2/+1) the electron is localised on a pair of Ba that were 4.70 Å apart. Its energy is taken from the orbital that it fills, in the distorted cell with that orbital empty, since r²SCAN would spread it out, and moves with the conduction-band bottom from r²SCAN to HSE06. The level (+1/0) isn't given: a further electron may well be held like the one before it, but this method can't show how deeply. It isn't known whether the defect can turn negative.", "At a charge of +2, it has 12 O at 2.72 to 2.87 Å and 6 Si at 3.04 Å. At a charge of +1 the defect has the localised electron. It is shared by two Ba, which close from 4.70 to 4.50 Å and hold 39% and 22% of its orbital.", "These energies put the crystal 9 meV per atom above its competing phases of other formulas, which is within the functional's error, so it is taken as level with them, which narrows the chemical potentials' range or fixes them. From its element at 0 K, whatever else that would form, it costs 2.74 eV less.", "No figures are given for its capture of a hole at a charge of +1, since the larger supercell changed the energies of the two charges very unequally, but the atoms' relaxation between them was calculated only in the smaller one.", "These further numbers aren't settled. By r²SCAN's own states, at +2, +1 and 0, without the trapped one, the metastable (+1/0) lies 0.18 eV below the conduction-band bottom.", "These numbers aren't settled, and are only for information. With the Fermi level at the valence-band top, the formation energy came out at 6.70 eV or less at a charge of 0. A bound isn't a run's energy, but that of the next charge with a weakly bound carrier added.", "O₂ is taken as no richer than at 1000 K and 1 bar, and all else is at 0 K. With the Fermi level less than 2.41 eV above the valence-band top its energy is below zero, so it would form until it had pushed the Fermi level back.", "The size correction reaches 1.6 eV in the first supercell, so the energy at a charge of +2 is less sure. Only its likeliest places were calculated, so a lower one may have been missed. Only the nearest neighbours are listed, so longer bonds may be left out. HSE06 often makes so wide a gap too narrow, by a few tenths of an eV or, in the widest, by over 2 eV, so levels may lie further from one edge or both than is given, and one just inside the true gap may be missed. The edges' error also passes into the formation energies of charged states, and of those with a shallow or localised carrier."]}, "run_times": {"this_property": ["Our DFT code, r²SCAN single point, 6 runs: from 16 s (28 atoms, 48 k-points) to 70 s (85 atoms, 1 k-point, spin-polarised, charged cell) on 4 vCPUs (Intel Xeon), summing to 4.3 min.", "Our DFT code, HSE06 single point with band energies (28 atoms, 18 k-points, bands at 2 k-points): 70 s on 16 vCPUs (AMD EPYC).", "Our DFT code, r²SCAN single point with band energies, 2 runs (28 atoms, 75 k-points): 17 s (bands at 4 k-points) and 40 s (bands at 13 k-points) on 4 vCPUs.", "Our DFT code, r²SCAN DFPT Γ-point phonons, permittivity and Born charges with their ground state (28 atoms, 48 k-points, further k-points of its own for the field's response): 5 s on one H100 GPU.", "pydefect, finite-size charge corrections, 18 runs: 2 to 6 s each on 4 vCPUs, summing to 49 s.", "Its runs, timed or not, include those on the perfect crystal, and any on an element, but not those behind its hull of competing phases."]}}